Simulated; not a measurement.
{"formula": "Sr2Pd", "space_group": "C2/m", "property": "optical response and colour of a metal", "method": {"name": "r²SCAN+rVV10", "program": "dft", "known_error": "In our tests on 21 metals, its reflectance near 633 nm missed the measured one by 4 percentage points in the median, but by 19 to 28 in copper, TiN and AuAl₂, and in an earlier test by 38 in VN."}, "notes": ["The spectrum is that of independent particles, without local fields or spin–orbit coupling. The free electrons' damping isn't calculated, but taken as 0.1 eV. The transitions between bands are smeared by 0.1 eV, and their lifetimes, which would smooth peaks and dips, are left out.", "A reflectance is a flat surface's at normal incidence, and the colour is that of its mirror reflection in daylight. They and ε are means over polarisations. The film is free-standing and has that mean ε, and the sunlight is AM1.5G. The sphere is far smaller than the wavelength, and a value for a range is a mean over photon energy.", "Local fields would change ε most for light polarised perpendicular to its layers.", "The lowest plasmon is taken as the first energy at which ε₁ rises through zero with an ε₂ under 2, or under 5 if that zero is sharp. The strongest peak of energy loss can lie far higher."], "caution": "The crystal's structure or ground state is in some doubt; see the notes after the results.", "structure": {"cell": {"a": 14.139, "b": 4.155, "c": 9.288, "beta": 128.42}, "sites": [["Sr", "4i", 0.074, 0, 0.3853], ["Sr", "4i", 0.3179, 0, 0.9099], ["Pd", "4i", 0.389, 0, 0.3179]], "relaxed_in": "r²SCAN+rVV10", "starting_structure": "a calculated one from the Alexandria database"}, "values": {"unscreened_plasma_energy_of_free_electrons_eV": 2.61, "least_unscreened_plasma_energy_over_polarisations_eV": 2.36, "polarisation_of_plasmon_and_onset": "in the direction in which the crystal conducts best", "lowest_plasmon_eV": 6.11, "interband_onset_eV": null, "reflectance_percent": {"450 nm": 41, "550 nm": 51, "633 nm": 59, "650 nm": 59}, "permittivity_at_633_nm": {"ε1": -6.0, "ε2": 9.6}, "interband_ε2": {"0.5 eV": 47, "0.75 eV": 37, "1 eV": 26, "1.25 eV": 20, "1.5 eV": 15, "2 eV": 8.8, "3 eV": 4.8, "5 eV": 2.7}, "plasmonic_quality_−ε1/ε2_at_633_nm": 0.62, "colour_CIELAB": {"L*": 77, "a*": 3, "b*": 12, "C*": 12}, "sunlight_absorbed_by_an_opaque_piece_percent": 43, "daylight_through_a_10_nm_film_percent": 49, "width_of_hyperbolic_range_eV": 0.0, "absorption_of_a_small_sphere_in_water_um2_per_um3": {"400 to 700 nm": 39, "700 to 1350 nm": 7.9}, "mean_interband_ε2_from_800_to_2500_nm": 28}, "ground_state": {"method": "r²SCAN+rVV10", "program": "dft", "energy_above_hull_meV_per_atom": 14, "magnetic_order": "none"}, "notes_on_the_results": {"notes": ["The free electrons' plasma energy is 2.61 eV (2.9 nearly perpendicular to the bc plane, 2.6 along b and 2.4 at 8° from c). The plasmon is given for light polarised in the direction in which the crystal conducts best. With the transitions between bands, the lowest plasmon lies at 6.11 eV, where that polarisation's ε₁ rises through zero and ε₂, with the free electrons' part, is 1.8.", "For light polarised in the direction in which the crystal conducts best, the ε₂ of the transitions between bands is already over 1 at 0.3 eV, the lowest energy that is looked at, so no onset is given. A clear window, in which it stays under 1 just above the plasmon, is looked for only where the plasmon lies under 5 eV.", "At 633 nm, depending on the polarisation, the reflectance runs from 56 to 62%, a contrast of 5 points by the unrounded values.", "Between 0.5 and 5 eV, a small sphere of it in water absorbs with its most prominent peak at 4.04 eV, where its cross-section for each volume is 90 μm² per μm³ and ε is −1.8 + 2.7i for the polarisation that absorbs most. The sphere's plasmon needs ε₁ near −3.5 and a small ε₂.", "From 6.36 eV to 7.94 eV, ε₁ is negative for one polarisation and positive for another, and that is the widest of several such stretches. But to count as hyperbolic it has to be larger in size than ε₂ in both, and no such range is 0.05 eV wide. Within that stretch it comes nearest at 7.69 eV, where ε is −0.22 + 1.2i at 18° from c and 0.22 + 1.3i at 57° from a.", "The remaining notes are on the crystal's structure and ground state.", "Only estimates put some other structures of this formula higher, so one may still be lower. They rest partly on a stored DFT result in the DFT code's r²SCAN, shifted by a fit to the scale of the DFT code's r²SCAN+rVV10, and partly on structures that a learned potential relaxed, and DFT didn't."]}, "run_times": {"this_property": ["r²SCAN+rVV10 single point with independent-particle optics (6 atoms, 300 k-points, 126 bands, k·p interpolation between the k-points): 2.0 min on 4 vCPUs (AMD EPYC)."]}}